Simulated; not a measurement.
{"formula": "TlNpI6", "space_group": "C2/m", "property": "effective masses", "method": {"name": "r²SCAN+rVV10 without spin–orbit coupling or phonons, as the bare bands' conductivity masses, averaged over each edge's carriers at 300 K", "program": "The DFT code and BoltzTraP2 26.3.1", "known_error": "We have no test on magnets or on bands as narrow as its electrons', whose masses depend strongly on the functional, and whose real carriers often hop as small polarons."}, "notes": ["A carrier's mass is the harmonic mean over directions.", "The distance to the next band is the least at one k-point, among the states within 0.1 eV of the edge.", "The moments are held in their order, which a real crystal may have lost at 300 K. Another order, even of nearly the same energy, can halve or double a heavy mass.", "In reality an actinide's 5f bands are much changed by spin–orbit coupling and by correlation, which are left out, so the figures for any edge that is made of them are only a rough guide.", "The remaining notes are on the crystal's structure and ground state.", "A partly filled 5f shell has several states in r²SCAN, and a calculation can end in one that is up to 0.1 eV per atom above the lowest, with another gap and another ranking of the magnetic orders.", "The ground state's moments on neptunium are the spins alone, without the orbital moments that spin–orbit coupling brings. The real moments on neptunium, and their order, may be quite different, or they may vanish.", "r²SCAN+rVV10 can choose the wrong magnetic order, or give one to a crystal that really has none."], "values": {"electron_mass_mₑ": 3.8, "electron_masses_by_direction_mₑ": {"along a": 2.1, "along b": 3.5, "normal to the ab plane": 31}, "electron_mass_within_layers_mₑ": 4.0, "electron_density_of_states_mass_mₑ": 3.6, "effective_density_of_conduction_states_at_300_K_per_cm3": 1.7e+20, "distance_to_the_next_conduction_band_of_its_spin_eV": 0.1, "hole_mass_mₑ": 1.2, "hole_masses_by_direction_mₑ": {"at 5° from [101]": 0.77, "at 8° from [10−1]": 1.6, "along b": 2.0}, "hole_mass_within_layers_mₑ": 1.0, "hole_density_of_states_mass_mₑ": 1.8, "effective_density_of_valence_states_at_300_K_per_cm3": 6.1e+19, "distance_to_the_next_valence_band_of_its_spin_eV": 0.0}, "structure": {"cell": {"a": 7.986, "b": 12.225, "c": 7.593, "beta": 106.15}, "sites": [["Tl", "2a", 0, 0, 0], ["Np", "2d", 0, 0.5, 0.5], ["I", "4i", 0.2316, 0, 0.6949], ["I", "8j", 0.1906, 0.3302, 0.7508]], "relaxed_in": "r²SCAN+rVV10", "starting_structure": "a calculated one from the Alexandria database"}, "ground_state": {"method": "r²SCAN+rVV10", "program": "dft", "energy_above_hull_meV_per_atom": 109, "magnetic_order": "antiferromagnetic"}, "notes_on_the_results": {"notes": ["The magnetic cell is twice as large as the crystal's primitive cell. That folds the bands, so the next band can be the same one, brought from another wavevector.", "The remaining notes are on the crystal's structure and ground state.", "r²SCAN puts the filled 5f levels of neptunium too high and the empty ones too low, so the real gap may be much wider than r²SCAN's, as it was by 1.5 to 2 eV in our tests of three dioxides. The ground state leaves out spin–orbit coupling, which may narrow or close its gap."]}, "run_times": {"this_property": ["r²SCAN+rVV10 single point with band energies, 8 runs (16 atoms, 54 k-points, spin-polarised): from 1.8 min (bands at 32 k-points) to 24 min (bands at 211 k-points) on 16 vCPUs, summing to 60 min.", "BoltzTraP2, band interpolation and Boltzmann transport (16 atoms, 18 bands, 485 irreducible k-points): 22 s on 4 vCPUs (AMD EPYC).", "Together these used 16 vCPU-hours."]}}